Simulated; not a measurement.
{"property": "capture of carriers at a defect's level", "host": "zinc-blende InP", "formula": "InP", "space_group": "F-43m", "defect": "Sb on a site of In", "symbol": "Sb_In", "level": "(+1/0)", "series": ["Capture at the levels of Sb_In in zinc-blende InP", "Capture at the (+1/0) level of Sb_In in zinc-blende InP, alone and with a neighbouring defect", "Capture at the (+1/0) level of defects on a site of In in zinc-blende InP", "Capture at the (+1/0) level of Sb on a cation's site, in several hosts"], "method": "Every value is calculated by DFT, and not measured, in our plane-wave PAW DFT code. Each is under its method's name: the screened hybrid HSE06; DD-r²SCAN, which is r²SCAN with a share of 1/ε∞ = 0.103 of unscreened exact exchange; the middle-range hybrid HISS; or plain r²SCAN, whose gap is too narrow. The cell has 216 sites, on r²SCAN's lattice, with one mean-value k-point and smooth cutoffs centred on 300 eV (HSE06 and HISS) and 360 eV (DD-r²SCAN and r²SCAN). Each charge's start came from a search of many sites, shapes and spins in r²SCAN and HSE06. HSE06 relaxed those starts. To find two states that a downhill path joins, one charge's structure is then given the other charge and relaxed. Each method relaxed both states at those spins, and followed each along the line through the minima, with closed shells kept unpolarised. Lower electronic states were searched for at both minima's structures, and not at the other points. The points take a looser SCF tolerance than the default, which moved a test's energy by under 0.2 meV. Where the carrier leaves its orbital on the defect, the difference of the two curves is extended as a straight line. Levels have Kumagai and Oba's correction (Phys. Rev. B 89, 195205), and count from that method's own band edges. The ions beyond the cell are added, as a second vibration that a point charge displaces, to the relaxation energies, Huang–Rhys factors, light, barriers and cross-sections. Cross-sections follow Alkauskas, Yan and Van de Walle (Phys. Rev. B 90, 075202), on each method's anharmonic curves. All take HSE06's electron–phonon coupling with the bands within 26 meV of the edge, uncorrected for the cell's charge, and a point charge's Sommerfeld factor at HSE06's harmonic mean mass. That analysis is by our own code. There is no spin–orbit coupling, dispersion term, vibrational entropy or narrowing of the gap by vibrations.", "lab_check": {"result": "This kind missed most of the marks that were set before it was compared with measurements. Only its levels passed. The figures are HSE06's, mostly for Si, Ge and GaN, and no gate oxide or silicon nitride was checked.", "levels": "Passed in HSE06 and DD-r²SCAN, and missed in the other two. 55 of 57 were found, and missed by 0.13 eV on average (10% of the gap), and by up to 0.67. DD-r²SCAN's missed by 0.13, HISS's by 0.18 and r²SCAN's by 0.28. Differences within a host missed by 0.14 eV, which is 90% of their mean size, though those over 0.2 eV had the right sign in 93% of pairs. The only three in oxides (Ga₂O₃ and ZnO) were all about 0.4 eV too shallow (34 to 71% of their depth). HSE06's gaps of GaN and AlN are 8% too narrow, and the other hybrids' 5 to 16% too wide. Oxides' gaps may be further off.", "relaxation_energies": "Missed. 20 were too large by 0.17 eV on average (53% of the measured mean), as an offset and not a factor, and the other hybrids' were larger still. In GaN about 0.07 eV of that comes from how the measured ones are defined. Changes within a host were good to 28%, and those over 0.1 eV had the right sign in 96% of pairs. Ten phonon energies were 37% too low, largely as they leave out the ions beyond the cell.", "light": "Missed. All 16 energies were too low, by 0.45 eV on average (17%; DD-r²SCAN's missed by 12% and HISS's by 11%) and by up to 1.3 in ZnO, though changes over 0.2 eV within a host all had the right sign. Ten widths in GaN were within 11% on average, but their order was unreliable.", "cross_sections": "Missed badly. 30 of 44 got a value. The 16 that release under three times their relaxation energy were off by a median factor of 10, and by up to 10⁵. The other 14 were off by a median factor of about 6,000, and by up to 10¹⁰ or more, nearly all too low, as were all 7 at attractive centres.", "barriers": "Missed. The cross-sections' own had a value for only 11, which missed by 0.02 eV on average, or as much as their size. Of the 16 classical barriers on the curves, 8 were under 0.1 eV, and the rest were 0.12 to 2.3 eV. So a high barrier or a small cross-section here doesn't show that the real capture is slow."}, "known_error": "A random sample, of 69 levels of 25 defects, was repeated in HSE06 in a cell about twice as large, at one k-point. In gaps over 2 eV the levels moved by 0.3% of the gap on average, the relaxation energies by 1.5% of their mean and the barriers by 5% of theirs. In narrower gaps those were 1.3%, 7% and 27%, the last mostly in a few cases. Cross-sections typically moved under twofold, but at worst by over 10⁵ (in Ge). By the later, fuller set of those repeats, about one in nine distances between the minima, and one in seven Huang–Rhys factors, moved by 10% or more. Searching 26 crossings in all coordinates changed their barriers by about 20% of their mean, and lowered 5 by over 0.1 eV. In a small cell, VASP's HSE06 repeated 172 sums of the two relaxation energies to 0.3% of their mean in the wider gaps, and to 0.5% in the narrower. In one more it ended in another electronic state, and was 55% higher. A barrier that rests on an extended curve is rough. Searching 47 defects again, with three times the random moves, found a state that was over 0.1 eV lower at 5 of their 154 stable charges (3%), all in oxides.", "definitions": "Q is the mass-weighted distance along the straight line from the higher charge's minimum (x = 0) to the lower's (x = 1). A charge's relaxation energy is its energy at the other's structure above its own minimum. Its phonon energy is from the cell's curvature along Q about that minimum, and its Huang–Rhys factor counts the phonons in its relaxation. A barrier on the curves is the least classical energy at which the two states meet, with the carrier at its band's edge. Tunnelling or a crossing off the line can make a real activation energy far lower, and a repulsive centre's field adds to it. Marcus's is (released − λ)²/4λ, for the mean relaxation energy λ, where the two are within twofold. A capture is inverted if it releases more than the final charge's relaxation energy. Light's energies are vertical ones, between the level and that band's edge. They're given where they lie in the gap and both charges keep the carrier on the defect, and don't show that it glows. A width is at half height, for a Gaussian. It takes one vibration along the line for all those in the cell, and so is narrower than they would give wherever soft and stiff ones both take part. A cross-section is for direct capture by many phonons alone, into one final structure, and is the coefficient over √(3kT/m), with the density-of-states mass. It leaves out capture through excited or hydrogen-like states, other vibrations, Auger capture and light, so a real one can be far larger. The carrier is taken to be in its band, though many oxides trap holes by themselves. A host's atom between the sites, with an empty site beside it, has sometimes just swung aside by about 1 Å, with its bonds whole. A small v is a vacancy.", "notes_with_values_in_HSE06_unless_they_name_another_method": ["Some of these results are doubtful; see the notes after them."], "band_gap_eV": {"HSE06": 1.35, "DD-r²SCAN": 1.48, "HISS": 1.73, "r²SCAN": 1.03}, "level_above_valence_band_eV": {"HSE06": 1.16, "DD-r²SCAN": 1.18, "HISS": 1.4, "r²SCAN": 0.89}, "distance_between_the_minima_u½Å": {"HSE06": 1.83, "DD-r²SCAN": 1.83, "HISS": 1.83, "r²SCAN": 1.81}, "longest_move_of_an_atom_Å": {"HSE06": 0.1, "DD-r²SCAN": 0.1, "HISS": 0.1, "r²SCAN": 0.09}, "part_of_each_relaxation_energy_from_ions_beyond_the_cell_eV": 0.03, "states": [{"charge": 1, "net_spin_μB": 1, "structure_in_HSE06": "One Sb lies on a 4-fold site of In, with 4 P at 2.61 to 2.62 Å.", "relaxation_energy_eV": {"HSE06": 0.19, "DD-r²SCAN": 0.19, "HISS": 0.21, "r²SCAN": 0.17}, "phonon_energy_meV": {"HSE06": 20, "DD-r²SCAN": 20, "HISS": 21, "r²SCAN": 19}, "Huang_Rhys_factor": {"HSE06": 8.7, "DD-r²SCAN": 8.7, "HISS": 9.1, "r²SCAN": 8.2}}, {"charge": 0, "net_spin_μB": 0, "structure_in_HSE06": "One Sb lies on a 4-fold site of In, with 4 P at 2.66 to 2.71 Å.", "relaxation_energy_eV": {"HSE06": 0.19, "DD-r²SCAN": 0.19, "HISS": 0.21, "r²SCAN": 0.17}, "phonon_energy_meV": {"HSE06": 20, "DD-r²SCAN": 20, "HISS": 21, "r²SCAN": 19}, "Huang_Rhys_factor": {"HSE06": 8.6, "DD-r²SCAN": 8.7, "HISS": 9.2, "r²SCAN": 8.0}}], "electron_capture": {"reaction": "Sb_In(+1) + e⁻ → Sb_In(0)", "centre": "attractive", "energy_released_eV": {"HSE06": 0.19, "DD-r²SCAN": 0.3, "HISS": 0.33, "r²SCAN": 0.14}, "barrier_on_the_curves_eV": {"HSE06": 0.0, "DD-r²SCAN": 0.02, "HISS": 0.02, "r²SCAN": 0.0}, "Marcus's_barrier_eV": {"HSE06": 0.0, "DD-r²SCAN": 0.01, "HISS": 0.02, "r²SCAN": 0.0}, "emitted_light_eV": {"DD-r²SCAN": 0.11, "HISS": 0.12}, "absorbed_light_that_frees_the_carrier_eV": {"HSE06": 0.38, "DD-r²SCAN": 0.49, "HISS": 0.54, "r²SCAN": 0.31}, "direct_multiphonon_cross_section_at_300_K_cm²": {"HSE06": 3.2e-13, "DD-r²SCAN": 2.8e-13, "HISS": 2.4e-13, "r²SCAN": 2.6e-13}, "its_range_among_the_hybrids_in_decades": 0.1, "in_HSE06": {"coupling_eV_per_u½Å": 0.069, "coupling_taken_at": "Sb_In(0)", "Sommerfeld_factor_at_300_K": 3.8, "coefficient_at_300_K_cm³_per_s": 1.3e-05, "cross_section_cm²": {"150 K": 7.9e-13, "450 K": 1.8e-13}, "its_activation_energy_near_300_K_eV": -0.04}}, "hole_capture": {"reaction": "Sb_In(0) + h⁺ → Sb_In(+1)", "centre": "neutral", "energy_released_eV": {"HSE06": 1.16, "DD-r²SCAN": 1.18, "HISS": 1.4, "r²SCAN": 0.89}, "barrier_on_the_curves_eV": {"HSE06": 1.57, "DD-r²SCAN": 1.69, "HISS": 2.42, "r²SCAN": 0.87}, "Marcus's_barrier_eV": {"HSE06": 1.24, "DD-r²SCAN": 1.3, "HISS": 1.7, "r²SCAN": 0.76}, "emitted_light_eV": {"HSE06": 0.97, "DD-r²SCAN": 0.99, "HISS": 1.19, "r²SCAN": 0.72}, "its_width_at_0_K_eV": {"HSE06": 0.16, "DD-r²SCAN": 0.16, "HISS": 0.16, "r²SCAN": 0.15}, "absorbed_light_that_frees_the_carrier_eV": {"HSE06": 1.35, "DD-r²SCAN": 1.37, "HISS": 1.61}, "doubts_on_the_cross_section": "In HSE06 the capture releases over three times its relaxation energy, where one vibration gives far too little, and other routes usually take over. The coupling along the line is very weak, as it is where symmetry forbids it, so other vibrations, or a band just past the edge, may carry the capture.", "direct_multiphonon_cross_section_at_300_K_cm²": {"HSE06": "under 1e-24", "DD-r²SCAN": "under 1e-24", "HISS": "under 1e-24", "r²SCAN": "under 1e-24"}, "in_HSE06": {"coupling_eV_per_u½Å": 0.0016, "coupling_taken_at": "Sb_In(+1)", "Sommerfeld_factor_at_300_K": 1.0}}, "agreement_between_methods": {"the_level_lies": {"in the gap's upper half": "HSE06, DD-r²SCAN, HISS and r²SCAN"}, "the_lower_barrier_on_the_curves_is": {"the electron's": "HSE06, DD-r²SCAN, HISS and r²SCAN"}, "the_electron's_capture_is": {"inverted": "HSE06, DD-r²SCAN and HISS", "not inverted": "r²SCAN"}, "the_hole's_capture_is": {"inverted": "HSE06, DD-r²SCAN, HISS and r²SCAN"}, "range_of_λ_among_the_hybrids_as_percent_of_its_mean": 10}, "atoms_in_HSE06": {"orbital_that_takes_the_carrier": "By Löwdin's projections at x = 0.5 and one k-point, which can make like atoms differ, it has 17% on Sb1 (mostly s), 15% on P3 (mostly p), 15% on P4 (mostly p), 15% on P2 (mostly p) and 11% on P1 (mostly p), and 6% on the half of the atoms that is furthest from the defect.", "bonds_and_near_distances_that_change_most_Å_from_+1_to_0": ["P3–Sb1 2.625 → 2.707", "P2–Sb1 2.624 → 2.706", "P4–Sb1 2.625 → 2.706", "P1–Sb1 2.607 → 2.664", "P2–In2 2.585 → 2.541", "In1–P2 2.585 → 2.541"], "columns": "atom | place at x = 0, in Å from the defect's middle | move to x = 1, in Å | moments at x = 0 and 1, in μB | Bader charges likewise", "nearest_atoms": ["Sb1 | 0.00 0.00 0.00 | 0.02 -0.02 0.02 | 0.10 0.00 | 0.83 0.83", "P1 | -1.50 1.51 -1.50 | -0.01 0.01 -0.01 | 0.13 0.00 | -0.89 -0.94", "P2 | 1.50 1.54 1.50 | 0.04 0.07 0.04 | 0.16 0.00 | -0.88 -0.95", "P3 | -1.54 -1.50 1.50 | -0.07 -0.04 0.04 | 0.16 0.00 | -0.88 -0.95", "P4 | 1.50 -1.50 -1.54 | 0.04 -0.04 -0.07 | 0.16 0.00 | -0.88 -0.95", "In1 | -0.04 3.00 2.98 | 0.03 0.01 0.01 | 0.01 0.00 | 0.98 0.98", "In2 | 2.98 3.00 -0.04 | 0.01 0.01 0.03 | 0.01 0.00 | 0.98 0.98"]}, "curves_in_HSE06": {"columns": "x | Q in u½Å | the cell's energy in eV above its own minimum, of Sb_In(+1) | of Sb_In(0). Brackets mark a point that the curve leaves out, as one charge's electrons are changing their state there or before it, and a dash one that wasn't obtained.", "points": ["-4.27 | -7.82 | 2.795 | –", "-2.94 | -5.38 | 1.340 | (1.950)", "-1.90 | -3.49 | 0.596 | (1.183)", "-0.93 | -1.70 | 0.142 | 0.572", "0.00 | 0.00 | 0.000 | 0.161", "0.25 | 0.46 | 0.010 | 0.091", "0.50 | 0.92 | 0.041 | 0.041", "0.75 | 1.37 | 0.091 | 0.010", "1.00 | 1.83 | 0.162 | 0.000", "1.93 | 3.53 | 0.591 | 0.141", "2.91 | 5.33 | 1.325 | 0.598", "3.93 | 7.19 | 2.368 | 1.394", "5.02 | 9.19 | 3.784 | 2.590"]}, "host_crystal": {"primitive_cell_Å": ["2.9534 -2.9534 0.0000", "-2.9534 0.0000 -2.9533", "2.9534 2.9534 0.0000"], "supercell_matrix": [[-3, -6, -3], [-3, 0, 3], [-3, 0, -3]], "nearest_image_Å": 17.7, "means_over_directions_in_r²SCAN": {"optical_permittivity": 9.74, "static_permittivity": 12.7, "mean_longitudinal_optical_phonon_meV": 42}, "masses_of_one_band_and_valley_in_HSE06": {"electron": {"density_of_states": 0.081, "harmonic_mean": 0.081}, "hole": {"density_of_states": 0.68, "harmonic_mean": 0.17}}}, "notes_on_the_results": {"notes_with_values_in_HSE06_unless_they_name_another_method": ["In this host bonds that should be equal can come out slightly unequal. "]}, "run_times": ["HSE06 relaxation and search for lower electronic states in our DFT code, 3 runs (216 atoms): 27 to 34 s each on one H100.", "HSE06 in our DFT code: both charges' relaxations, the points of both curves, and the searches for lower electronic states (216 atoms): 267 s on one H100.", "HSE06 relaxation of the perfect supercell, and band edges in the primitive cell, in our DFT code (216 atoms): 16 s on one H200.", "HSE06 electron–phonon couplings with the band edges in our DFT code (216 atoms): 208 s on one H100.", "DD-r²SCAN in our DFT code: both charges' relaxations, the points of both curves, and the searches for lower electronic states (216 atoms): 351 s on one H100.", "DD-r²SCAN relaxation of the perfect supercell, and band edges in the primitive cell, in our DFT code (216 atoms): 21 s on one H200.", "HISS in our DFT code: both charges' relaxations, the points of both curves, and the searches for lower electronic states (216 atoms): 295 s on one H100.", "HISS relaxation of the perfect supercell, and band edges in the primitive cell, in our DFT code (216 atoms): 27 s on one H200.", "r²SCAN in our DFT code: both charges' relaxations, the points of both curves, and the searches for lower electronic states (216 atoms): 2,193 s on 32 vCPUs (AMD EPYC 9755).", "r²SCAN relaxation of the perfect supercell, and band edges in the primitive cell, in our DFT code (216 atoms): 27 s on 32 vCPUs (AMD EPYC)."]}